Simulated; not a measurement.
{"formula": "Ta2PdSe6", "space_group": "C2/m", "property": "surface energy and work function", "of": {"face": "(4 0 -1)", "termination": "Se, with Se at 0.49 Å, Ta at 1.46 Å, Se at 2.16 Å and Pd at 2.80 Å beneath it as cut"}, "method": {"name": "r²SCAN+rVV10 on a slab", "program": "dft", "known_error": "In our r²SCAN tests, work functions were 0.2 eV too low on average and up to 0.7 (37 faces of 16 crystals), and five elements' mean surface energies within 21% of measurement; compounds' are untested."}, "notes": ["The surface stress is rough: in our test on one face of a metal, it went from 0.8 to 1.9 N/m with the mesh and the thickness.", "Layers, chains or molecules can stay where the learned potential left them, with forces under the limit, so the outer atoms' moves are unsure.", "The cut isn't flat, but goes round some atoms.", "The cut breaks 3.1 Ta–Se (2.74 Å) bonds per nm², besides 3.1 Se–Se (3.23 Å) contacts, for the two new faces together.", "The slab is bare and stoichiometric. A learned potential (PET-OMat) chose its cut and starting positions, from which r²SCAN+rVV10 relaxed it. A reconstruction may have been missed, and no other thickness was tried.", "The values leave out spin–orbit coupling."], "values": {"surface_energy_J_per_m2": 0.31, "work_function_eV": 5.4, "tensile_surface_stress_averaged_over_directions_N_per_m": 0.5, "outer_atoms_move_out_from_slab_middle_A": {"Se": -0.75}}, "structure": {"cell": {"a": 12.609, "b": 3.386, "c": 10.506, "beta": 116.42}, "sites": [["Pd", "2a", 0, 0, 0], ["Ta", "4i", 0.3194, 0, 0.709], ["Se", "4i", 0.0082, 0, 0.2386], ["Se", "4i", 0.217, 0, 0.1264], ["Se", "4i", 0.3401, 0, 0.4602]], "relaxed_in": "r²SCAN+rVV10", "starting_structure": "a calculated one from the Materials Project", "slab": {"atoms": 36, "thickness_A": 12.4, "surface_cell": {"a": 3.39, "b": 19.14, "gamma": 84.9}}}, "ground_state": {"method": "r²SCAN+rVV10", "program": "dft", "energy_above_hull_meV_per_atom": 0, "magnetic_order": "none"}, "run_times": {"this_property": ["The learned potential PET-OMat, first guess at the structure, which DFT may not use (9 atoms): 10 s on 4 vCPUs (AMD EPYC).", "The learned potential PET-OMat, screening and relaxations of candidate slabs, 2 runs (at most 112 atoms): 73 s (1 face) and 3.2 min (15 faces) on 16 vCPUs (AMD EPYC).", "r²SCAN+rVV10 relaxation in a fixed cell, 2 runs (cell with vacuum): 61 s (27 atoms, 44 k-points, 5 steps) and 89 s (36 atoms, 22 k-points, 7 steps) on 16 vCPUs (AMD EPYC).", "r²SCAN+rVV10 single point, 4 runs: from 43 s (9 atoms, 1,008 k-points) to 89 s (36 atoms, 48 k-points, cell with vacuum) on 16 vCPUs (AMD EPYC), summing to 4.3 min.", "Together these used 3.0 vCPU-hours.", "These runs were for 2 cuts of its faces together."]}}